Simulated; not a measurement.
{"formula": "RbLuMnSe3", "space_group": "Cmcm", "property": "electric field gradients and quadrupole couplings", "method": {"name": "r²SCAN+rVV10", "program": "dft", "known_error": "In our tests on 74 crystals, none a known magnet or with a U, 83 quadrupole couplings lay typically 10% from the measured ones, but small ones can be far off, and in four salts with nearly degenerate d orbitals Fe's Mössbauer splittings were mostly 1.6 to 3 times too large."}, "notes": ["The gradients are for atoms at rest. Vzz is the tensor's principal value of largest size. A coupling is the size of eQVzz/h, for the isotope's tabulated quadrupole moment Q (Stone, IAEA, INDC(NDS)-0833, 2021). A site's number counts its element's sites in the structure's order.", "Spin–orbit coupling is left out, which can move the gradients at and beside Lu. In our tests it moved some heavy elements' by next to nothing, and Bi's in Bi₂Se₃ by over half.", "The gradients are those of the magnetic state, whose order, uneven filling of the orbitals or slight distortion can give a site a gradient or an asymmetry that the structure's symmetry forbids. Where it makes a site's atoms differ, the largest is given. An NQR line leaves out the hyperfine field of that order, which would split it.", "The remaining notes are on the crystal's structure and ground state.", "Without a U, the gap in r²SCAN+rVV10 of a compound with moments on an open d shell can be several times too narrow.", "r²SCAN+rVV10 can choose the wrong magnetic order, or give one to a crystal that really has none."], "structure": {"cell": {"a": 4.088, "b": 15.054, "c": 10.779}, "sites": [["Rb", "4c", 0, 0.2576, 0.25], ["Lu", "4a", 0, 0, 0], ["Mn", "4c", 0, 0.5396, 0.25], ["Se", "4c", 0, 0.9407, 0.25], ["Se", "8f", 0, 0.3765, 0.553]], "relaxed_in": "r²SCAN+rVV10", "starting_structure": "a calculated one, made by putting other elements into a structure from the Materials Project or the Crystallography Open Database and relaxing it with the learned potential PET-OMat"}, "values": {"sites": {"Rb": {"Vzz_1e21_V_per_m2": 2.01, "asymmetry": 0.26, "isotope": "87Rb", "quadrupole_coupling_size_MHz": 6.49, "highest_NQR_line_MHz": 3.28}, "Lu": {"Vzz_1e21_V_per_m2": 8.7, "asymmetry": 0.32, "isotope": "175Lu", "quadrupole_coupling_size_MHz": 734, "highest_NQR_line_MHz": 156}, "Mn": {"Vzz_1e21_V_per_m2": -3.12, "asymmetry": 0.01, "Vzz_axis": "along c", "isotope": "55Mn", "quadrupole_coupling_size_MHz": 24.9, "highest_NQR_line_MHz": 7.48}, "Se1": {"Vzz_1e21_V_per_m2": 2.75, "asymmetry": 0.61}, "Se2": {"Vzz_1e21_V_per_m2": 4.99, "asymmetry": 0.34}}}, "ground_state": {"method": "r²SCAN+rVV10", "program": "dft", "energy_above_hull_meV_per_atom": 0, "magnetic_order": "antiferromagnetic"}, "notes_on_the_results": {"notes": ["By Löwdin's projections, Mn's d orbitals hold 5.42 electrons, and dxy + dx²−y² − (dxz + dyz)/2 − dz² is −0.03, with z along the axis of Vzz. These counts move charge from anions to cations, so they compare only between sites with like neighbours, and to about 0.03 electron. A positive imbalance makes Vzz more positive, but uneven p orbitals, which aren't counted, often outweigh it."]}, "run_times": {"this_property": ["r²SCAN+rVV10 single point with electric field gradients (24 atoms, 60 k-points, spin-polarised): 60 s on 16 vCPUs (Intel Xeon).", "r²SCAN+rVV10 single point (24 atoms, 60 k-points, spin-polarised): 97 s on 16 vCPUs (Intel Xeon).", "Together these used 42 vCPU-minutes."]}}